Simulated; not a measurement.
{"formula": "MgHf2Co2", "space_group": "P4/mbm", "property": "Bader charges", "method": {"name": "r²SCAN, with Bader's analysis of the density", "program": "our DFT code", "known_error": "In our tests on over 100 crystals, our DFT code's and VASP's mean charges of an element differed by 0.01 e in the median, and by about 0.3 e at most, in perchlorates, where our DFT code's match a calculation with all the electrons."}, "notes": ["A Bader charge is not an oxidation state: in a salt it's usually smaller, and in an alloy it also counts how the atoms share the space.", "Our own script averages the atoms' charges, and gives any maximum of the density on a bond between two like atoms of a non-metal or metalloid to those atoms.", "Electrons between the atoms, as in an electride, count as an atom's unless the density has a maximum there.", "The values leave out spin–orbit coupling.", "The remaining notes are on the crystal's structure and ground state.", "r²SCAN puts the magnetic metals Cr, Fe and Co too low in energy beside many of their compounds, so one that has been made can seem unstable, most of all where that element is among its competing phases.", "r²SCAN can give a metal moments that are too large, or that the real one lacks, and can choose the wrong order."], "structure": {"cell": {"a": 7.294, "c": 3.133}, "sites": [["Mg", "2a", 0, 0, 0], ["Hf", "4h", 0.1565, 0.6565, 0.5], ["Co", "4g", 0.3631, 0.8631, 0]], "relaxed_in": "r²SCAN", "starting_structure": "a calculated one from the Alexandria database"}, "values": {"mean_charges_e": {"Mg": 1.47, "Hf": 1.17, "Co": -1.9}, "mean_basin_volumes_Å3": {"Mg": 6.7, "Hf": 16.2, "Co": 22.1}}, "ground_state": {"method": "r²SCAN", "program": "our DFT code", "energy_above_hull_meV_per_atom": 172, "magnetic_order": "antiferromagnetic"}, "run_times": {"this_property": ["Our DFT code, r²SCAN single point with Bader charges (10 atoms, 500 k-points, spin-polarised): 85 s on 16 vCPUs (Intel Xeon)."]}}